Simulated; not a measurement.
{"formula": "MgTiO3", "space_group": "P-1", "property": "elastic stiffness", "method": {"name": "r²SCAN, from the stresses under strains of about 1% with the atoms relaxed, at 0 K", "program": "dft", "known_error": "In our tests of r²SCAN on semiconductors and insulators without moments, the bulk modulus was typically 6% from the measured one (167 crystals), and the shear modulus 4%, mostly too high (57)."}, "notes": ["The constants are the independent ones, in Voigt's notation, with x along a and y in the plane of a and b.", "The first three moduli are a polycrystal's, as Hill's means of Reuss's and Voigt's bounds, and they give the sound speeds and the Debye temperature. The hydrostatic bulk modulus is a single crystal's, in the limit of zero pressure. The minimum conductivity is Cahill's estimate of what vibrations alone would carry in the same solid fully disordered, at high temperature, and isn't the crystal's.", "An elastically stable crystal can still have unstable vibrations.", "The remaining notes are on the crystal's structure and ground state.", "In a wide-gap oxide of Ti, V, Nb, Ta, Mo or W, the gap in r²SCAN is typically 0 to 15% below the measured edge of absorption, by our tests."], "caution": "Some of these results are doubtful; see the notes after them.", "structure": {"cell": {"a": 5.421, "b": 5.466, "c": 5.714, "alpha": 64.89, "beta": 70.92, "gamma": 71.89}, "sites": [["Mg", "2i", 0.0772, 0.451, 0.2457], ["Ti", "2i", 0.4127, 0.7496, 0.5756], ["O", "2i", 0.1643, 0.6852, 0.8716], ["O", "2i", 0.267, 0.5415, 0.4539], ["O", "2i", 0.3466, 0.1049, 0.3417]], "relaxed_in": "r²SCAN", "starting_structure": "a calculated one from the Alexandria database"}, "values": {"bulk_modulus_GPa": 75.0, "shear_modulus_GPa": 33.5, "young_modulus_GPa": 87.4, "poisson_ratio": 0.31, "elastically_stable": true, "elastic_constants_GPa": {"C11": 201, "C12": 56.0, "C13": 60.1, "C22": 140, "C23": 43.8, "C33": 93.1, "C44": 20.7, "C55": 39.4, "C66": 45.3, "C14": -14.5, "C15": -8.4, "C16": 20.9, "C24": -6.2, "C25": -12.5, "C26": 34.3, "C34": -2.9, "C35": 1.6, "C36": 7.1, "C45": 13.3, "C46": -2.3, "C56": -9.8}, "density_g_per_cm3": 2.81, "hydrostatic_bulk_modulus_GPa": 66.1, "bulk_modulus_bounds_GPa": [66.1, 83.8], "shear_modulus_bounds_GPa": [27.5, 39.4], "universal_anisotropy_index": 2.4, "bulk_over_shear_modulus": 2.24, "young_moduli_along_x_y_z_GPa": [147, 95.5, 67.7], "linear_compressibilities_along_x_y_z_per_TPa": [2.12, 5.65, 7.35], "longitudinal_sound_speed_km_per_s": 6.52, "transverse_sound_speed_km_per_s": 3.45, "mean_sound_speed_km_per_s": 3.86, "debye_temperature_K": 474, "minimum_lattice_thermal_conductivity_W_per_m_K": 1.3}, "measured": ["Measured on MgTiO3 (R-3): Debye temperature 687 K (from elastic constants, from the density and sound velocities measured by Liebermann).", "Measured on MgTiO3 (R-3): bulk modulus 161 GPa (single crystal, high-pressure single-crystal X-ray diffraction).", "Measured on MgTiO3 (hexagonal, R-3): density 3.85 g/cm³ (298 K).", "Measured on MgTiO3 (geikielite, ilmenite type, R-3): density 3.896 g/cm³ (299 K, X-ray diffraction).", "Measured on MgTiO3 (geikielite, R-3): density 3.895 g/cm³.", "Measured on MgTiO3 (ilmenite structure, R-3): longitudinal speed of sound 8.38 km/s (polycrystal).", "Measured on MgTiO3 (ilmenite structure, R-3): transverse speed of sound 4.49 km/s (polycrystal)."], "ground_state": {"method": "r²SCAN", "program": "dft", "energy_above_hull_meV_per_atom": 134, "magnetic_order": "none"}, "notes_on_the_results": {"notes": ["The crystal is so anisotropic that its polycrystal's shear modulus, and what follows from that, is only a rough guide.", "The remaining notes are on the crystal's structure and ground state.", "The crystal lies 134 meV per atom above another structure of this formula, a measured one (COD 9003758) in space group R-3."]}, "run_times": {"this_property": ["r²SCAN relaxation in a fixed cell for the elastic constants, 13 runs (10 atoms, 150 k-points): from 8 s (2 steps) to 14 s (5 steps) on 16 vCPUs, summing to 2.7 min."]}}